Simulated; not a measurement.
{"formula": "SrInAlF6", "space_group": "P312", "property": "electric field gradients and quadrupole couplings", "method": {"name": "r²SCAN", "program": "dft", "known_error": "In our tests on 74 crystals, 83 quadrupole couplings of various elements lay typically 10% from the measured ones, and within 25% four times in five, though small ones can be far off."}, "notes": ["The gradients are for atoms at rest. Vzz is the tensor's principal value of largest size. A coupling is the size of eQVzz/h, for the isotope's tabulated quadrupole moment Q (Stone, IAEA, INDC(NDS)-0833, 2021).", "Spin–orbit coupling is left out, which can move the gradients at and beside In. In our tests it moved some heavy elements' by next to nothing, and Bi's in Bi₂Se₃ by over half.", "The remaining notes are on the crystal's structure and ground state.", "The gap of a halide in r²SCAN is typically 25 to 35% too narrow, by our tests."], "structure": {"cell": {"a": 5.836, "c": 5.395}, "sites": [["Sr", "1a", 0, 0, 0], ["In", "1d", "1/3", "2/3", 0.5], ["Al", "1e", "2/3", "1/3", 0], ["F", "6l", 0.4063, 0.0798, 0.8085]], "relaxed_in": "r²SCAN", "starting_structure": "a calculated one from the Alexandria database"}, "values": {"sites": {"Sr": {"Vzz_1e21_V_per_m2": 10.4, "asymmetry": 0.0, "isotope": "87Sr", "quadrupole_coupling_size_MHz": 76.9, "highest_NQR_line_MHz": 12.8}, "In": {"Vzz_1e21_V_per_m2": -0.67, "asymmetry": 0.0, "isotope": "115In", "quadrupole_coupling_size_MHz": 12.5, "highest_NQR_line_MHz": 2.09}, "Al": {"Vzz_1e21_V_per_m2": 0.165, "asymmetry": 0.0, "Vzz_axis": "along c", "isotope": "27Al", "quadrupole_coupling_size_MHz": 0.584, "highest_NQR_line_MHz": 0.175}, "F": {"Vzz_1e21_V_per_m2": 6.27, "asymmetry": 0.32}}}, "ground_state": {"method": "r²SCAN", "program": "dft", "energy_above_hull_meV_per_atom": 128, "magnetic_order": "none"}, "notes_on_the_results": {"notes": ["By Löwdin's projections, Al's p orbital along the axis of Vzz holds 0.36 electrons, and the two across it 0.38 each on average. These counts move charge from anions to cations, so they compare only between sites with like neighbours, and to about 0.03 electron. In our tests an imbalance of under 0.2 electron followed the gradient poorly."]}, "run_times": {"this_property": ["r²SCAN single point with electric field gradients (9 atoms, 7×7×7 k-mesh): 12 s on 4 vCPUs (AMD EPYC).", "r²SCAN single point (9 atoms, 7×7×7 k-mesh): 15 s on 4 vCPUs (AMD EPYC).", "Together these used 1.8 vCPU-minutes."]}}